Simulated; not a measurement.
{"material": "amorphous Si₅₆La₃₀Ti₁₄ oxide", "nominal_atomic_percent": {"La": 10.53, "O": 64.91, "Si": 19.65, "Ti": 4.91}, "how_its_cells_were_made": "The learned potential PET-MAD-S 1.6 cooled 6 melts of about 98 atoms (starting temperature 3700 to 4400 K) at 81 to 97 K/ps, with its pressure corrected to DFT's, to 45% of their starting temperature, and then to 300 K in a few ps. VASP, in r²SCAN+rVV10 without spin, then relaxed each glass's atoms and volume at 0 K. Springs kept the hot anions from pairing. So fast a quench leaves more disorder than a real glass has, and the composition may really crystallise or unmix.", "cells": 6, "density": {"method": "The volume that VASP's r²SCAN+rVV10 gave after the learned potential's quench.", "known_error": "It was 4% from the measured density (root mean square) in 45 oxide glasses and dense films.", "g_per_cm3": 3.97}, "thermal_conductivity": {"method": "Calculated by the harmonic theory of Allen and Feldman, in r²SCAN+rVV10 without spin, by our plane-wave PAW DFT code. That relaxed each cell's atoms again at its volume, to 0.003 eV/Å, and found its force constants by perturbation theory, at 500 eV and Γ. They were interpolated to 4×4×4 wavevectors, with the long-ranged forces of the Born charges. A mode's diffusivity sums its couplings to the others by the heat flux, and we gave that sum's delta function a Gaussian's standard deviation of 1.2 to 1.3 meV, which is four spacings of the lower half of the modes. The modes have Bose–Einstein statistics, and the structure is frozen at every temperature. Anharmonicity, the long free paths of sound waves, any electrons' heat and a film's interfaces are left out.", "known_error": "It usually reads low, and it failed its check on films. For about 55 bulk oxide glasses at room temperature, it gave a median 0.8 of the measured value, and 0.65 to 1.1 for eight in ten. About a quarter of those were measured as diffusivities, which we multiplied by our own heat capacities. For 19 oxide and nitride films the median was 0.8 too, but that range was 0.5 to 1.6, and it predicted the changes between one laboratory's films no better than assuming none. In–Zn and In–Ga–Zn oxides read 0.45 to 0.75, and no oxide of Hf or Zr could be checked. Other temperatures are nearly unchecked, and the cold values can be much lower still, as Si₃N₄'s was at 100 K.", "numerical_tests": "In tests on three to fourteen oxide cells each, other k-points, a higher cutoff or HSE06 moved the value at 300 K by under 2%. Twice the atoms moved Al₂O₃'s by 2%, and SiO₂'s by −1 ± 8%. VASP's force constants, with our own sum, agreed within 3% in two cells.", "cautions": ["Some of these results are doubtful; see the notes after them."], "at_300_k_w_per_m_k": 0.692, "its_standard_error_over_the_cells": 0.02, "by_cell_at_300_k_w_per_m_k": {"1": 0.686, "2": 0.693, "3": 0.761, "4": 0.654, "5": 0.708, "6": 0.65}, "thermal_diffusivity_at_300_k_mm2_per_s": 0.342, "by_temperature_w_per_m_k": {"100 K": 0.372, "150 K": 0.497, "200 K": 0.584, "250 K": 0.646, "300 K": 0.692, "400 K": 0.755, "500 K": 0.795, "600 K": 0.82}, "notes_on_the_results": {"cautions": ["In cells 2, 3 and 5, some interpolated modes away from Γ are imaginary, and are left out."]}}, "minimum_thermal_conductivity": {"method": "Cahill and Pohl's formula, for comparison, with the speeds of sound from Voigt's averages of VASP's r²SCAN+rVV10 elastic constants. For those a learned potential proposed how the ions follow a strain.", "known_error": "For about 75 oxides and nitrides, the value at 300 K was a median 1.0 times the measured one, and 0.7 to 1.6 for eight in ten. Such cells' Young's moduli average about a fifth under the measured ones, so the speeds are probably a tenth low.", "longitudinal_and_transverse_speeds_km_per_s": [5.01, 2.74], "at_300_k_w_per_m_k": 0.91, "at_high_temperature_w_per_m_k": 1.0}, "thermodynamics": {"method": "Our harmonic sums over the same r²SCAN+rVV10 modes of our DFT code, at constant volume.", "known_error": "They weren't checked against measurements. They leave out anharmonicity, expansion, the glass transition and the configurational entropy.", "heat_capacity_j_per_g_k": {"100 K": 0.213, "150 K": 0.315, "200 K": 0.395, "250 K": 0.459, "300 K": 0.511, "400 K": 0.585, "500 K": 0.633, "600 K": 0.665}, "vibrational_entropy_at_300_k_j_per_k_and_mole_of_atoms": 17.8, "zero_point_energy_mev_per_atom": 85.8}, "vibrations": {"method": "Our sums over the same harmonic r²SCAN+rVV10 modes and Allen–Feldman diffusivities of our DFT code, with the cells pooled. A participation ratio is 1 where all atoms share a mode's energy equally.", "known_error": "They weren't checked against measurements. In four cells of various glasses, VASP's wavenumbers agreed within about 5 cm⁻¹ (root mean square). So small a cell describes the lowest band poorly, and overstates a localised mode's participation ratio.", "columns": ["per cent of the modes", "their mean diffusivity in mm²/s", "per cent of the conductivity at 300 K", "their mean participation ratio at Γ", "per cent of the infrared intensity at Γ, by the Born charges of every cell"], "by_wavenumber_per_cm": {"0 to 100": [8.9, 0.6, 23.1, 0.21, 1.0], "100 to 200": [16.3, 0.42, 28.6, 0.38, 5.1], "200 to 300": [14.2, 0.312, 17.1, 0.42, 5.9], "300 to 400": [12.6, 0.293, 12.7, 0.39, 7.9], "400 to 500": [11.8, 0.274, 9.7, 0.41, 11.1], "500 to 600": [6.8, 0.203, 3.5, 0.3, 5.6], "600 to 700": [4.6, 0.132, 1.2, 0.2, 5.9], "700 to 800": [4.8, 0.13, 1.0, 0.17, 7.2], "800 to 900": [4.1, 0.08, 0.4, 0.11, 10.7], "900 to 1000": [7.6, 0.172, 1.2, 0.17, 20.7], "1000 to 1100": [6.5, 0.234, 1.1, 0.18, 14.2], "1100 to 1200": [1.7, 0.213, 0.2, 0.07, 4.5], "1200 to 1300": [0.1, 0.095, 0.0, 0.02, 0.2]}}, "dielectric_response": {"method": "Perturbation theory in r²SCAN+rVV10 by our DFT code, on a shifted 2×2×2 mesh, with the ions' part from the harmonic modes at Γ. One soft mode can dominate that part in a cell, so these are medians over every cell.", "known_error": "These weren't themselves checked against measurements. In 356 oxide cells both constants were a median 2% above those of a method in VASP, whose static constant erred by about 25% against measured oxides. That one was 1.6 to 1.8 times too high for five of nine films with much La or Zr, and only 0.4 to 0.6 of the four highest measured constants, those of Nb₂O₅, SrTa₂O₆, LaLuO₃ and a bismuth borate.", "electronic_dielectric_constant": 3.17, "static_dielectric_constant": 12.8, "mean_born_charges_e": {"La": 4.05, "O": -1.98, "Si": 3.37, "Ti": 4.09}}, "run_times": ["r²SCAN+rVV10 relaxation, perturbation theory with a field and Allen–Feldman sums in our DFT code, 6 runs (97 to 102 atoms): 406 to 607 s each on 16 vCPUs (AMD EPYC)."]}